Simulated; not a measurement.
{"formula": "Ce3AlTiS7", "space_group": "P6_3", "property": "a calculation that gave no result", "of": {"calculation": "small strains"}, "method": {"name": "small strains, for the crystal as relaxed in r²SCAN", "program": "The DFT code for the ground state"}, "notes": ["The remaining notes are on the crystal's structure and ground state.", "r²SCAN leaves the 4f electron of trivalent Ce at the Fermi level, which can make an insulator a metal. A partly filled 4f shell has several states in r²SCAN, and a calculation can end in one that is up to 0.1 eV per atom above the lowest.", "Without a U, r²SCAN can turn an insulating sulfide or selenide with moments into a metal, as r²SCAN did GaV₄S₈ in our tests, though most such metals had no gap in HSE06 either.", "r²SCAN can give a metal moments that are too large, or that the real one lacks, and can choose the wrong order."], "caution": "The crystal's structure or ground state is in some doubt; see the notes after the results.", "structure": {"cell": {"a": 10.004, "c": 6.268}, "sites": [["Ce", "6c", 0.1513, 0.3777, 0], ["Al", "2b", "1/3", "2/3", 0.4237], ["Ti", "2a", 0, 0, 0.3285], ["S", "2b", "1/3", "2/3", 0.7808], ["S", "6c", 0.0947, 0.2289, 0.5815], ["S", "6c", 0.0971, 0.5746, 0.2802]], "relaxed_in": "r²SCAN", "starting_structure": "a calculated one from the Materials Project"}, "ground_state": {"method": "r²SCAN", "program": "dft", "energy_above_hull_meV_per_atom": 0, "magnetic_order": "ferromagnetic", "kind_of_order_is_decided_in_this_method": false}, "notes_on_the_results": {"notes": ["A strained cell's electrons did not reach self-consistency.", "The remaining notes are on the crystal's structure and ground state.", "The magnetic order is undecided, since the lowest states are too close to rank with confidence.", "The Ti ions lie on a symmetry axis and, by a rough count from the net moment, may have their d level partly filled, and no run started from a Jahn–Teller distortion that alternates from ion to ion. So r²SCAN could have missed a gap that needs such a distortion, or an order of the orbitals or charges."]}, "run_times": {"this_calculation": ["r²SCAN relaxation in a fixed cell for the elastic constants, with its SCF unconverged, 4 runs (24 atoms, 539 k-points, spin-polarised): 9.6 to 27 min each on 16 vCPUs (AMD EPYC), summing to 66 min."]}}